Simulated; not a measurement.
{"formula": "Cu2B2SeS3", "space_group": "C2", "property": "lattice thermal conductivity", "of": {"temperature_K": 300}, "method": {"name": "the phonons' Boltzmann equation with three-phonon, four-phonon and isotope scattering, and wave-like tunnelling between branches, on forces from r²SCAN", "program": "The DFT code, phono3py 4.13 and FourPhonon 1.3, with our own scripts for the force constants", "known_error": "In our test of r²SCAN near 300 K on 44 crystals that are bonded in three dimensions, it lay typically 13% above single crystals' measured values and 50% above polycrystals', and one in ten was off by a factor of 2."}, "notes": ["Se and S are ordered here on sites with like surroundings, over which a real sample may mix them at random. The conductivity is the ordered model's. Scattering by disorder is left out, so the disordered alloy's may be several times lower, above all where it mixes unlike masses.", "The conductivity is a mean over directions, for the perfect lattice as it is at 0 K, whether or not that survives to this temperature.", "The force constants were fitted to the forces in 178 randomly displaced supercells, with Born charges found by perturbation theory with r²SCAN.", "The strongest bonds set the cubic forces' share, which says little of a loosely held atom.", "The carriers' medians are weighted by the heat that each mode carries, and that of the free path needn't be the product of the other two. These medians follow whichever modes still carry the heat, so more scattering can raise them.", "Branches are counted from the lowest at each wavevector.", "The phonons' mesh has 1,430 wavevectors, and a listed mode's share of the heat is that of all its equivalent wavevectors together. The modes nearest Γ also stand for the longer waves that the mesh misses, so their shares, and those of the lowest frequencies, depend on the mesh.", "Tunnelling between branches is in the conductivity, and is left out of the shares of the heat and of the medians.", "The grains' walls are taken to scatter every phonon. The values by axis within one grain have the bulk crystal's tunnelling.", "An element's sites are numbered in the order in which the structure lists them.", "Wavevectors q are in the reciprocal axes of the conventional cell.", "The remaining notes are on the crystal's structure and ground state.", "r²SCAN puts Cu's and Ag's filled d levels too high, so such a compound's gap is typically 0.6 to 1.1 eV too narrow, and can close."], "values": {"conductivity_W_per_m_K": 9.0, "conductivity_by_axis_W_per_m_K": {"a": 9.7, "b": 7.8, "c": 9.6}, "isotopically_pure_conductivity_W_per_m_K": 9.2, "conductivity_in_100_nm_grains_W_per_m_K": 3.7, "conductivity_by_axis_within_one_100_nm_grain_W_per_m_K": {"a": 3.9, "b": 3.5, "c": 3.8}, "frequency_below_which_heat_is_carried_in_100_nm_grains_cm-1": {"50%": 67, "90%": 203}, "percent_of_heat_by_the_lowest_three_branches_in_100_nm_grains": 82, "lattice_thermal_diffusivity_mm2_per_s": 4.0, "isochoric_heat_capacity_MJ_per_m3_K": 2.26, "heat_carriers": {"median_free_path_nm": 190, "median_speed_km_per_s": 3.5, "median_lifetime_ps": 44, "percent_of_heat_capacity_that_carries_half_the_heat": 0.28}, "frequency_below_which_heat_is_carried_cm-1": {"50%": 48, "90%": 87}, "percent_of_heat_by_frequency_cm-1": {"0 to 40": 29, "40 to 60": 39, "60 to 80": 18, "80 to 100": 6, "100 to 120": 2, "120 to 140": 1, "over 140": 5}, "percent_of_heat_by_branch": {"1": 38, "2": 28, "3": 27, "4": 1, "5": 1, "6": 0, "7 to 24": 5}, "modes_that_carry_the_most_heat": [{"branch": 3, "at": "q = (1/5, 0, 0)", "equivalent_wavevectors": 2, "frequency_cm-1": 43, "speed_km_per_s": 5.6, "lifetime_ps": 140, "percent_of_heat": 4.9}, {"branch": 3, "at": "q = (0, 0, 1/11)", "equivalent_wavevectors": 2, "frequency_cm-1": 45, "speed_km_per_s": 6.4, "lifetime_ps": 80, "percent_of_heat": 3.6}, {"branch": 3, "at": "q = (0, 1/13, 0)", "equivalent_wavevectors": 2, "frequency_cm-1": 32, "speed_km_per_s": 6.0, "lifetime_ps": 120, "percent_of_heat": 3.4}, {"branch": 1, "at": "q = (0, 0, 1/11)", "equivalent_wavevectors": 2, "frequency_cm-1": 22, "speed_km_per_s": 3.9, "lifetime_ps": 190, "percent_of_heat": 3.2}, {"branch": 3, "at": "q = (1/5, 0, −1/11)", "equivalent_wavevectors": 2, "frequency_cm-1": 48, "speed_km_per_s": 6.2, "lifetime_ps": 62, "percent_of_heat": 2.7}, {"branch": 3, "at": "q = (1/5, 1/13, 0)", "equivalent_wavevectors": 4, "frequency_cm-1": 56, "speed_km_per_s": 5.7, "lifetime_ps": 44, "percent_of_heat": 2.5}, {"branch": 1, "at": "q = (1/5, 1/13, 0)", "equivalent_wavevectors": 4, "frequency_cm-1": 27, "speed_km_per_s": 3.2, "lifetime_ps": 140, "percent_of_heat": 2.4}, {"branch": 1, "at": "q = (1/5, 0, −1/11)", "equivalent_wavevectors": 2, "frequency_cm-1": 22, "speed_km_per_s": 3.5, "lifetime_ps": 180, "percent_of_heat": 2.4}], "heat_capacity_weighted_anharmonic_linewidth_percent_of_frequency": 1.7, "cubic_forces_at_classical_thermal_displacements_percent_of_harmonic": 16, "four_phonon_percent_of_heat_carrying_phonons_scattering": 6, "tunnelling_percent_of_conductivity": 2}, "structure": {"cell": {"a": 10.436, "b": 5.014, "c": 5.116, "beta": 118.37}, "sites": [["Cu", "4c", 0.1335, 0, 0.8728], ["B", "4c", 0.1283, 0.5226, 0.3879], ["Se", "2a", 0, 0.3104, 0], ["S", "2b", 0, 0.7168, 0.5], ["S", "4c", 0.2499, 0.7674, 0.3059]], "relaxed_in": "r²SCAN", "starting_structure": "a calculated one from the Open Quantum Materials Database"}, "ground_state": {"method": "r²SCAN", "program": "dft", "energy_above_hull_meV_per_atom": 21, "magnetic_order": "none"}, "notes_on_the_results": {"notes": ["The conductivity would be 7% higher without four-phonon scattering, and unchanged in the relaxation-time approximation.", "Our own correction for the longest sound waves, which phono3py's mesh samples poorly, gives 19% of the conductivity.", "Tunnelling isn't calculated again for the mean values without four-phonon scattering, with one isotope of each element and in grains, but is held at 0.16 W/(m K).", "By the fitted force constants, the lowest optical mode at Γ is 90 cm⁻¹, with 76% of its kinetic energy on Cu, 13% on S and 10% on Se; and the lowest mode of the waves that double the cell, at q = (1, 0, 1/2), is 77 cm⁻¹, with 54% of its kinetic energy on Cu, 29% on Se and 14% on S (13% on S2).", "A separate calculation of its harmonic spectrum, by frozen waves, found no imaginary mode at its own wavevectors."]}, "run_times": {"this_property": ["Drawing of randomly displaced supercells: 2 s on 4 vCPUs (AMD EPYC).", "r²SCAN single point, 62 runs (40 atoms): from 7 s (12 k-points) to 19 s (16 k-points) on 16 vCPUs (AMD EPYC), summing to 11 min.", "r²SCAN single point, 120 runs: from 12 s (24 atoms, 16 k-points) to 30 s (40 atoms, 9 k-points) on 4 vCPUs (AMD EPYC), summing to 41 min.", "r²SCAN DFPT permittivity and Born charges with their ground state (8 atoms, 128 k-points, further k-points of its own for the field's response): 28 s on 4 vCPUs (AMD EPYC 9R45).", "phono3py and FourPhonon, phonon Boltzmann transport with three-phonon scattering and randomly sampled four-phonon processes, after a fit of force constants to given forces (8 atoms, 1,430 three-phonon q-points): 5.7 min on 16 vCPUs (AMD EPYC).", "Together these used 7.4 vCPU-hours."]}}